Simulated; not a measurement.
{"formula": "Zr4Co3Rh", "space_group": "Pm", "property": "magnetic moments under pressure", "method": {"name": "r²SCAN, from cells of slightly less and more volume with the shape and atoms relaxed, at 0 K", "program": "dft", "known_error": "In our tests of r²SCAN on three strongly magnetic metals, the net moment's fall with pressure was within 12% of the measured one in two of them, but three times too small in YFe₂, and in 29 crystals whose d ln m/d ln V was 1 or more, another meta-GGA found no magnetic order in half, and typically differed by a factor of two in the rest."}, "notes": ["The remaining notes are on the crystal's structure and ground state.", "r²SCAN puts the magnetic metals Cr, Fe and Co too low in energy beside many of their compounds, so one that has been made can seem unstable, most of all where that element is among its competing phases.", "r²SCAN can give a metal moments that are too large, or that the real one lacks, and can choose the wrong order."], "structure": {"cell": {"a": 5.133, "b": 4.313, "c": 6.047, "beta": 90.83}, "sites": [["Zr", "1a", 0, 0, 0], ["Zr", "1a", 0.2354, 0, 0.5149], ["Zr", "1b", 0.507, 0.5, 0.1501], ["Zr", "1b", 0.7204, 0.5, 0.6593], ["Co", "1a", 0.5223, 0, 0.8788], ["Co", "1a", 0.7, 0, 0.3801], ["Co", "1b", 0.2045, 0.5, 0.7863], ["Rh", "1b", 0.0252, 0.5, 0.2868]], "relaxed_in": "r²SCAN", "starting_structure": "a calculated one from the Open Quantum Materials Database"}, "values": {"log_moment_slope_with_log_volume": 6.03, "hydrostatic_bulk_modulus_GPa": 129}, "ground_state": {"method": "r²SCAN", "program": "dft", "energy_above_hull_meV_per_atom": 104, "magnetic_order": "ferrimagnetic"}, "notes_on_the_results": {"notes": ["With 2% less and more volume (steps of 0.02 in ln V), and the shape and atoms relaxed, in the same magnetic order, the pressure changes by +2.68 and −2.46 GPa, which is a bulk modulus of 129 GPa. Each 1% of volume changes a by 0.07%, b by 0.35% and c by 0.58%, and the angles too.", "The integral of the spin density's size, which is 0.45 μB per atom, changes by −12.52% when squeezed and by +11.62% when stretched, so d ln m/d ln V is 6.03. The net moment changes by −0.021 and +0.016 μB per formula unit."]}, "run_times": {"this_property": ["r²SCAN relaxation in a fixed cell, 9 runs (8 atoms, 640 k-points, spin-polarised): from 89 s (2 steps) to 2.9 min (4 steps) on 16 vCPUs (Intel Xeon), summing to 19 min."]}}